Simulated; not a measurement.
{"formula": "Y5Mg2Fe2", "space_group": "Cmce", "property": "relaxed structure and formation energy", "method": {"name": "r²SCAN", "program": "dft", "known_error": "On magnetic metals in our tests, it missed measured formation enthalpies by 0.08 eV per atom and volumes by 2% on average. Its competing phases and elements may have used any of our builds. Put on one zero, their energies agreed within 0.13 meV per atom in nine of ten, but about one magnetic run in fifty ended in another state."}, "notes": ["A learned potential took the relaxation's first steps, and DFT finished it. No distortion of lower symmetry was looked for, except any that an order of spins or orbitals brings, so the crystal may be unstable against one.", "The hull is built from a list of measured and predicted phases of these elements, in the same method. Most of those were relaxed by a learned potential and then loosely by DFT, which in a few left the potential's cell as it was.", "In our tests the cohesive energies of 22 transition metals missed by 0.4 eV per atom on average, and a compound carries its elements' errors in proportion.", "The states at the Fermi level are averaged over about 0.1 eV.", "A label such as Y1 counts that element's sites, in the structure's order.", "The formation energy is relative to hcp Y (ferromagnetic in r²SCAN, unlike the real metal; the moments lower that metal by about 40 meV per Y atom), hcp Mg and ferromagnetic bcc Fe.", "Our list of phases has no other structure of this formula, so none was compared.", "r²SCAN puts the magnetic metals Cr, Fe and Co too low in energy beside many of their compounds, so one that has been made can seem unstable, most of all where that element is among its competing phases. In our tests, the formation energies of CoSb, Co₂P, Zr₂Co, HfCo₂, FeGe, FeSi and Cr₃Si lay about 0.1 to 0.2 eV per atom above measured ones, but those of Pt's alloys with Cr or Fe (CrPt₃, FePt, FePt₃ and Fe₃Pt) lay about as far below.", "r²SCAN can give a metal moments that are too large, or that the real one lacks, and can choose the wrong order."], "caution": "Some of these results are doubtful; see the notes after them.", "values": {"formation_energy_eV_per_atom": 0.071, "energy_above_hull_meV_per_atom": 125, "cohesive_energy_eV_per_atom": 3.64, "band_gap_eV": 0.0, "states_at_fermi_level_per_eV_per_atom": 0.75, "unenhanced_sommerfeld_coefficient_mJ_per_K2_per_mol_of_atoms": 1.77, "density_g_per_cm3": 4.22, "volume_Å3_per_atom": 26.44, "magnetic_order": "antiferromagnetic", "kind_of_order_is_decided_in_this_method": true, "net_moment_μB_per_formula_unit": 0.0, "dimensions_of_bonding": 3, "is_polar": false, "nearest_neighbours_Å": {"Fe–Fe": 2.18, "Y–Fe": 2.96, "Y–Mg": 3.3}, "neighbours": {"Y1": "4 Fe at 3.00 Å and 8 Y (4 at 3.36 and 4 at 3.39 Å) [distorted cuboctahedron]", "Y2": "3 Fe (1 at 2.96, 1 at 3.07 and 1 at 3.08 Å), 4 Mg (3 at 3.30 to 3.37 and 1 at 4.15 Å) and 8 Y at 3.36 to 4.14 Å", "Mg": "9 Y (6 at 3.30 to 3.37 and 3 at 4.12 to 4.15 Å) and 4 Mg (2 at 3.71 and 2 at 3.72 Å)", "Fe": "1 Fe at 2.18 Å and 8 Y at 2.96 to 3.08 Å"}, "lowest_mixture_of_other_formulas": [{"formula": "YMg", "space_group": "Pm-3m", "share_of_atoms": 0.444, "formation_energy_eV_per_atom": -0.112, "structure_is_from": "the Materials Project"}, {"formula": "Y6Fe23", "space_group": "Fm-3m", "share_of_atoms": 0.28, "formation_energy_eV_per_atom": -0.017, "structure_is_from": "the Materials Project"}, {"formula": "Y", "share_of_atoms": 0.275}], "energy_above_that_mixture_meV_per_atom": 125}, "structure": {"cell": {"a": 17.659, "b": 7.33, "c": 7.354}, "sites": [["Y", "4a", 0, 0, 0], ["Y", "16g", 0.1173, 0.193, 0.3094], ["Mg", "8d", 0.2335, 0, 0], ["Fe", "8f", 0, 0.1045, 0.6057]], "relaxed_in": "r²SCAN", "before_relaxation": {"source": "a calculated one from the Alexandria database", "space_group": "Cmce", "cell": {"a": 17.77, "b": 7.202, "c": 7.265}, "sites": [["Y", "4a", 0, 0, 0], ["Y", "16g", 0.1151, 0.1879, 0.3134], ["Mg", "8d", 0.2326, 0, 0], ["Fe", "8f", 0, 0.1031, 0.6056]]}}, "notes_on_the_results": {"notes": ["In its magnetic order, a distortion strains the crystal by up to 1.0% and shifts atoms by up to 0.03 Å, which is averaged out in the structure that is given."]}, "run_times": {"relaxation_and_ground_state": ["The learned potential PET-OMat, first guess at the structure, which DFT may not use (18 atoms): 7 s on 4 vCPUs (AMD EPYC).", "r²SCAN single point, 2 runs (18 atoms): 27 s (72 k-points, light settings) and 46 s (24 k-points, spin-polarised) on 4 vCPUs (Intel Xeon).", "r²SCAN single point, 20 runs (spin-polarised): from 11 s (36 atoms, 36 k-points, light settings) to 2.4 min (36 atoms, 150 k-points) on 16 vCPUs, summing to 13 min.", "r²SCAN relaxation, 2 runs (spin-polarised): 2.7 min (18 atoms, 120 k-points, 6 steps) and 2.7 min (36 atoms, 45 k-points, 5 steps) on 16 vCPUs (Intel Xeon).", "r²SCAN single point (18 atoms, 72 k-points, spin-polarised, light settings): 50 s on 16 vCPUs (Intel Xeon).", "r²SCAN single point with band energies (36 atoms, 150 k-points, bands at 154 k-points, spin-polarised): 4.9 min on 16 vCPUs (Intel Xeon).", "Together these used 6.6 vCPU-hours."]}}